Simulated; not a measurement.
{"formula": "Ga2SbP", "space_group": "I-42d", "property": "self-trapping of a carrier as a small polaron", "of": {"carrier": "hole"}, "method": {"name": "r²SCAN supercell at one k-point, searched from several distortions in PBEsol, with the carrier's self-interaction avoided by taking its energy from an orbital of the distorted, neutral cell and its forces from a run with a twentieth of it", "program": "VASP 6.6.1, with our DFT code for the permittivities", "known_error": "In 34 cases in oxides and halides, of which only three were free holes, it agreed with measurement on whether a carrier traps itself."}, "notes": ["A starting distortion around a single atom was calculated for Ga, Sb and P.", "The values leave out spin–orbit coupling.", "The remaining notes are on the crystal's structure and ground state.", "The gap in r²SCAN is typically 20 to 30% too narrow, by our tests.", "With spin–orbit coupling a gap in r²SCAN is usually too narrow, so it needn't be nearer the real one than the gap without."], "values": {"trapping_energy_eV": 0.0}, "structure": {"cell": {"a": 5.795, "c": 11.494}, "sites": [["Ga", "8d", 0.2872, 0.25, 0.125], ["Sb", "4a", 0, 0, 0], ["P", "4b", 0, 0, 0.5]], "relaxed_in": "r²SCAN", "starting_structure": "a calculated one from the Alexandria database"}, "ground_state": {"method": "r²SCAN", "program": "our DFT code", "energy_above_hull_meV_per_atom": 37, "magnetic_order": "none"}, "notes_on_the_results": {"notes": ["The supercell has 48 atoms, and its images lie 10.8 Å apart. In that cell, at one mean-value k-point, away from Γ, VASP relaxed four starting distortions with PBEsol, in which none bound the hole, and then the likeliest of them with r²SCAN. In r²SCAN, at that k-point, the undistorted cell's highest filled orbital is 36% on Sb, 33% on P and 31% on Ga, counting only what lies within spheres about the atoms.", "No self-trapped hole was found. From the likeliest starting structure it spread too far to count as localised in both functionals, even when the forces that it exerts on the atoms were artificially increased. So the trapping energy is given as 0. A large polaron, wider than the cell, isn't ruled out."]}, "run_times": {"this_property": ["Our DFT code, r²SCAN single point (8 atoms, 75 k-points): 10 s on 4 vCPUs (Intel Xeon Platinum 8259CL).", "Our DFT code, r²SCAN DFPT Γ-point phonons, permittivity and Born charges with their ground state (8 atoms, 147 k-points, 9×9×9 k-mesh for the density and further k-points of its own for the field's response): 66 s on 16 vCPUs (AMD EPYC)."]}}